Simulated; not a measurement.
{"formula": "ZnGaON", "space_group": "Pmc2_1", "property": "dielectric response", "method": {"name": "r²SCAN perturbation theory, at 0 K", "program": "dft", "known_error": "In our tests against measurements, in r²SCAN, electronic permittivities of main-group and closed-shell compounds were typically 4% too high (65 crystals), and static ones under 20 were 4% off (85, mostly measured at room temperature)."}, "notes": ["In our tests on crystals that have gaps under 1.5 eV and no Pb or Bi, the electronic permittivity was up to 40% off.", "The indices and the reflectance, at normal incidence, hold well below the gap and above the vibrations, and the polarisability is by Clausius and Mossotti's relation. A single permittivity is a mean over directions, and the single index and the reflectance follow from the mean electronic permittivity. The principal indices are listed lowest first, and the birefringence is their spread.", "Tensors have x along a and y in the plane of a and b, and a Born tensor is that of the atom at its site's listed position, with a row for each direction of the field.", "The listed frequencies are harmonic, at Γ and transverse, with each degenerate set given once. Stability away from Γ wasn't calculated.", "The static permittivity is for a cell that keeps its shape, so it leaves out any part from a piezoelectric strain.", "The remaining notes are on the crystal's structure and ground state.", "The gap of an oxide of Zn, Cd, In or tetravalent Sn in r²SCAN is often half the real one."], "caution": "Some of these results are doubtful; see the notes after them.", "structure": {"cell": {"a": 3.227, "b": 5.541, "c": 5.229}, "sites": [["Zn", "2a", 0, 0.175, 0], ["Ga", "2b", 0.5, 0.3482, 0.4839], ["O", "2a", 0, 0.1805, 0.6009], ["N", "2b", 0.5, 0.3368, 0.1234]], "relaxed_in": "r²SCAN", "starting_structure": "a calculated one from the Materials Project"}, "values": {"static_permittivity": 10.4, "electronic_permittivity": 5.06, "ionic_permittivity": 5.39, "refractive_index": 2.25, "principal_refractive_indices": [2.227, 2.255, 2.265], "birefringence": 0.038, "reflectance_below_the_gap": 0.148, "electronic_polarisability_Å3_per_formula_unit": 6.42, "static_permittivity_tensor": [[10.3, 0, 0], [0, 9.81, 0], [0, 0, 11.2]], "electronic_permittivity_tensor": [[5.08, 0, 0], [0, 4.96, 0], [0, 0, 5.13]], "born_charges_e": [{"site": "Zn", "mean": 2.06, "tensor": [[1.93, 0, 0], [0, 2.23, -0.01], [0, 0.12, 2.01]]}, {"site": "Ga", "mean": 2.7, "tensor": [[2.8, 0, 0], [0, 2.42, 0.06], [0, 0.16, 2.88]]}, {"site": "O", "mean": -2.45, "tensor": [[-2.55, 0, 0], [0, -2.46, 0.05], [0, 0.13, -2.35]]}, {"site": "N", "mean": -2.3, "tensor": [[-2.18, 0, 0], [0, -2.18, 0.08], [0, 0.08, -2.55]]}], "infrared_active_frequencies_cm-1": [112, 145, 162, 186, 247, 272, 301, 370, 407, 414, 444, 457, 569, 615, 637, 689, 714], "permittivity_that_each_adds": [0.0, 0.03, 0.06, 0.32, 0.15, 0.03, 0.07, 1.16, 0.3, 1.46, 0.91, 0.23, 0.21, 0.11, 0.14, 0.18, 0.01], "other_optical_frequencies_cm-1": [110, 121, 422, 546], "highest_polar_longitudinal_frequency_cm-1": 751}, "ground_state": {"method": "r²SCAN", "program": "dft", "energy_above_hull_meV_per_atom": 76, "magnetic_order": "none"}, "notes_on_the_results": {"notes": ["The k-mesh may be coarse for the vibrations. It wasn't refined further, since a small error in their forces would change the static permittivity by under 4%.", "The least direct gap is only 0.83 eV in r²SCAN, whose gaps are usually too narrow, so the electronic permittivity and the figures that grow with it may be too large. In our tests r²SCAN's ε∞ was 7% above measurement in GaAs, but 29% in Cu₂O, whose band edge has d states.", "Of the 5.39 that the ions add to the mean permittivity, 1.46 comes from the vibration at 414 cm⁻¹ (kinetic energy 81% O and 12% Ga), 1.16 from that at 370 cm⁻¹ (86% O and 11% Ga) and 0.91 from that at 444 cm⁻¹ (81% O and 14% Ga). The lowest vibration that adds 0.1 or more is at 186 cm⁻¹ (51% Zn and 42% Ga), and adds 0.32. The polar vibrations' mean frequency, weighted by what each adds and taken over inverse squares, is 367 cm⁻¹. That leaves out those under 186 cm⁻¹, which together add only 0.10.", "The lowest optical vibration's kinetic energy is 84% Zn and 13% N, and the highest one's 93% N.", "The remaining notes are on the crystal's structure and ground state.", "The crystal lies 76 meV per atom above another structure of this formula, one from our own calculations in space group P3m1."]}, "run_times": {"this_property": ["r²SCAN DFPT Γ-point phonons, permittivity and Born charges with their ground state (8 atoms, 224 k-points, further k-points of its own for the field's response): 95 s on 4 vCPUs (Intel Xeon 6975P-C)."]}}